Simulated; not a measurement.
{"formula": "KFeO2", "space_group": "Pbca", "property": "magnetic ground state among collinear orders", "method": {"name": "r²SCAN+U (U = 2.5 eV on Fe)", "program": "dft", "known_error": "On oxides and halides with a U in our tests, it told rightly whether a magnet has a net moment or is an antiferromagnet in 158 of 184, missed measured ordered moments by 0.3 μB on average, and gave an order to 10 of 11 that really have none. Its competing phases and elements may have used any of our builds. Put on one zero, their energies agreed within 0.13 meV per atom in nine of ten, but about one magnetic run in fifty ended in another state."}, "notes": ["The moments are spins alone, and a site's is that within a sphere whose radius is about 0.4 of its atom's shortest bond.", "A label such as Fe1 counts that element's sites, in the structure's order.", "In our tests on oxides, the gap in r²SCAN with a U missed measured ones by 0.5 eV on average, and was about as often too wide as too narrow."], "caution": "Some of these results are doubtful; see the notes after them.", "values": {"magnetic_order": "antiferromagnetic", "kind_of_order_is_decided_in_this_method": true, "net_moment_μB_per_formula_unit": 0.0, "site_moments_μB": {"Fe1": [3.67, -3.67], "Fe2": [3.68, -3.68]}, "list_of_orders": [{"order": "the ground state's order (spins opposed in all of the Fe2–Fe2 pairs at 3.41 Å, all of the Fe1–Fe2 pairs at 3.41 Å, all at 3.49 Å, all of the Fe1–Fe1 pairs at 3.51 Å and none of the Fe2–Fe2 pairs at 5.63 Å)", "energy_meV_per_magnetic_atom": -294}, {"order": "spins opposed in all of the Fe2–Fe2 pairs at 3.41 Å, half of the Fe1–Fe2 pairs at 3.41 Å, all at 3.49 Å, all of the Fe1–Fe1 pairs at 3.51 Å and 1/4 of the Fe2–Fe2 pairs at 5.63 Å", "energy_meV_per_magnetic_atom": -260}, {"order": "spins opposed in all of the Fe2–Fe2 pairs at 3.41 Å, 3/4 of the Fe1–Fe2 pairs at 3.41 Å, 3/4 at 3.49 Å, all of the Fe1–Fe1 pairs at 3.51 Å and none of the Fe2–Fe2 pairs at 5.63 Å", "energy_meV_per_magnetic_atom": -259}, {"order": "parallel spins", "energy_meV_per_magnetic_atom": 0}]}, "structure": {"cell": {"a": 5.59, "b": 11.221, "c": 15.939}, "sites": [["K", "8c", 0.2037, 0.2336, 0.1831], ["K", "8c", 0.2411, 0.0141, 0.5603], ["Fe", "8c", 0.22, 0.2357, 0.4349], ["Fe", "8c", 0.265, 0.5091, 0.8104], ["O", "8c", 0.0567, 0.5219, 0.2136], ["O", "8c", 0.0689, 0.6974, 0.0127], ["O", "8c", 0.1441, 0.5922, 0.3982], ["O", "8c", 0.1734, 0.167, 0.8415]], "relaxed_in": "r²SCAN+U (U = 2.5 eV on Fe)", "starting_structure": "a measured one from the Crystallography Open Database"}, "measured": ["The measured magnetic order is antiferromagnetic, with nearest Fe neighbours antiparallel, at 10 K, by neutron diffraction, on a powder (Sheptyakov et al., Journal of Physics: Condensed Matter, 2010).", "The measured ordered moment of its Fe atoms is 3.91 μB (quoted by Sheath et al., Inorganic Chemistry, 2024).", "A real order can be non-collinear, or repeat over a longer distance than any of the few arrangements that are calculated.", "An ordered moment that is measured by neutrons includes the orbital part, and in an antiferromagnet is lowered by zero-point fluctuations of the spins, while a calculated one is the spin within a sphere."], "ground_state": {"method": "r²SCAN+U", "program": "dft", "energy_above_hull_meV_per_atom": 0}, "notes_on_the_results": {"notes": ["By their coarse meshes of k-points, the list's energies can be several meV off.", "Spins are opposed in all of the Fe2–Fe2 pairs at 3.39 Å and in all of the Fe1–Fe2 pairs at 3.40 Å. The spins form alternating (120) layers, 2.0 Å apart.", "This is the lowest state found from 85 collinear starts. The list's distances and energies, per Fe, are from rougher runs with fewer k-points, on the structure relaxed from parallel spins. With the two compared states relaxed and with the full k-points, this state lies 312 meV per Fe below parallel spins. The list leaves out further states, from −259 up."]}}